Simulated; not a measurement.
{"formula": "Cs2LiMoBr6", "space_group": "Fm-3m", "property": "magnetic ordering temperature, exchange couplings and magnons", "method": {"name": "r²SCAN+U+rVV10 (U = 2.7 eV on Mo) fit to collinear orders' energies, with a classical Monte Carlo", "program": "The DFT code and UppASD 6.0.2", "known_error": "On oxides and fluorides with a U it was mostly too low, and came within a quarter of the measured ordering temperature for 7 of 9 in our first test but only 1 of 11 in a second, where it gave 0.1 to 2 times the measured one, and it was far too high for a ferromagnetic iodide."}, "notes": ["The couplings are from the energies of collinear orders, with the relaxed crystal held. 8 runs were made, in cells of up to 40 atoms. The k-meshes have 9 to 27 points.", "The Curie–Weiss temperature is much rougher than an ordering temperature, and can have the wrong sign where couplings compete.", "A coupling's neighbours are the number of such pairs that an atom of its first site has, on average.", "With the same couplings, quantum spins S would have mean-field and Curie–Weiss temperatures (S + 1)/S times as large as these classical ones.", "With a U the couplings and magnons may still be too strong. Classical spins order too low, which can hide that in the temperature.", "The remaining notes are on the crystal's structure and ground state.", "r²SCAN+U+rVV10 can choose the wrong magnetic order, or give one to a crystal that really has none."], "caution": "Some of these results are doubtful; see the notes after them.", "structure": {"cell": {"a": 10.716}, "sites": [["Cs", "8c", 0.25, 0.25, 0.25], ["Li", "4a", 0, 0, 0], ["Mo", "4b", 0.5, 0.5, 0.5], ["Br", "24e", 0.2551, 0, 0]], "relaxed_in": "r²SCAN+U+rVV10 (U = 2.7 eV on Mo)", "starting_structure": "a calculated one from the Alexandria database"}, "values": {"neel_temperature_K": null, "mean_field_temperature_K": 6.5, "curie_weiss_temperature_K": -19, "model_keeps_the_order": true, "magnon_bandwidth_meV": 2.2, "fastest_magnon_speed_km_per_s": 1.8, "mean_spins_with_what_they_induce_μB": {"Mo": 3.0}, "chief_couplings": [{"pair": "Mo–Mo", "distance_Å": 7.58, "neighbours": 12, "spins": "67% opposed", "J_meV": -0.42}]}, "ground_state": {"method": "r²SCAN+U+rVV10", "program": "dft", "energy_above_hull_meV_per_atom": 1, "magnetic_order": "antiferromagnetic"}, "notes_on_the_results": {"notes": ["They are fitted to E = −Σ J e·e over pairs of unit vectors, so a positive J favours parallel spins. There is 1 coupling, out to 7.6 Å, which takes in those of longer bonds. The fit misses the energies by 0.01 meV per spin, where those energies span 3.4 meV per spin.", "All of one atom's couplings add up to: Mo +1.68 meV. In such a sum each counts as positive where it favours this order. In the model, parallel spins lie 3.4 meV per spin above this order, with the structure held.", "In the model this order is stable against every small turn, so no spiral, canting or other order lies lower.", "In a classical Monte Carlo (UppASD) it orders at 2.2 K, against 6.5 K in mean field. In two directions or three the order has next to no stiffness against a slow twist, since its couplings are weak there, or cancel. The Monte Carlo's figure then rests on what little holds the order together, and on the shape of the sample that was simulated, so it isn't given as a value. Whether and where the real crystal orders would also depend on quantum fluctuations and on the anisotropy, which is left out.", "The magnons are from linear spin-wave theory without anisotropy. The long waves' speed in the slowest direction couldn't be settled.", "The remaining notes are on the crystal's structure and ground state.", "The gap in r²SCAN+U+rVV10 may be too narrow, but a U on Mo or W can also open a gap in a crystal that is really a metal."]}, "run_times": {"this_property": ["r²SCAN+U+rVV10 single point, 4 runs (20 atoms, spin-polarised): from 21 s (3×3×3 k-mesh) to 23 s (25 k-points) on 4 vCPUs (Intel Xeon), summing to 87 s.", "r²SCAN+U+rVV10 single point, 4 runs (40 atoms, spin-polarised): from 11 s (9 k-points) to 36 s (18 k-points) on 16 vCPUs (Intel Xeon), summing to 1.7 min.", "UppASD, classical Heisenberg Monte Carlo temperature scan with the model's ground state and spin waves (2 spins and 12 couplings per cell, supercells of some thousands of spins): 19 s on 16 vCPUs (Intel Xeon).", "Together these used 38 vCPU-minutes."]}}